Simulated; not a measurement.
{"formula": "KAg5S3", "space_group": "P-62c", "property": "point defect", "of": {"defect": "P on S's site", "site": ["S", "6h", 0.0895, 0.8728, 0.25]}, "method": {"name": "HSE06 supercell at one k-point, with the atoms held where r²SCAN left them after a search in PBEsol, and corrected for its size", "program": "VASP 6.6.1, with our DFT code for the band gap and the permittivities, and pydefect 0.10.1 for the correction"}, "notes": ["Only the nearest neighbours are listed, so longer bonds may be left out.", "The remaining notes are on the crystal's structure and ground state.", "r²SCAN puts Cu's and Ag's filled d levels too high, so such a compound's gap is typically 0.6 to 1.1 eV too narrow, and can close."], "caution": "Some of these results are doubtful; see the notes after them.", "values": {"host_band_gap_eV": 1.21, "stable_charges": null, "transition_levels": [{"charges": "+1/-1", "above_valence_band_eV": null, "below_conduction_band_eV": null}]}, "structure": {"cell": {"a": 13.358, "c": 7.929}, "sites": [["K", "2a", 0, 0, 0], ["K", "4f", "1/3", "2/3", 0.0006], ["Ag", "6g", 0.475, 0, 0], ["Ag", "6h", 0.3085, 0.0036, 0.25], ["Ag", "6h", 0.3574, 0.3579, 0.25], ["Ag", "12i", 0.1541, 0.8208, 0.0004], ["S", "6h", 0.0895, 0.8728, 0.25], ["S", "6h", 0.1167, 0.5397, 0.25], ["S", "6h", 0.449, 0.2239, 0.25]], "relaxed_in": "r²SCAN", "starting_structure": "a measured one from the Crystallography Open Database"}, "ground_state": {"method": "r²SCAN", "program": "our DFT code", "energy_above_hull_meV_per_atom": 0, "magnetic_order": "none"}, "notes_on_the_results": {"notes": ["Charges from +1 to −1 were calculated, in a supercell of 108 atoms whose images lie 13.4 Å apart. There, at one mean-value k-point, away from Γ, VASP relaxed eleven defect structures with PBEsol, and then, with r²SCAN, the best at each charge that the defect held. A relaxation stops, often at its first step in the second functional, once it is predicted to gain under 4 meV more in the first or 8 meV in the second, and that gain is counted. One that runs out of steps may have up to 50 meV left. The size correction (after Kumagai and Oba) uses a static permittivity of 8.8 to 10.4 by axis. Of three sites it is on the one that is lowest at a charge of −1, by 0.02 and 0.09 eV in PBEsol. Its other charges were started only there, and on another site its levels may differ.", "VASP then ran HSE06 on two of the defect's structures and on the perfect cell, with the atoms held. Those are the states that were stable in r²SCAN or might become so, and the hybrid hasn't tested any other charge. The valence-band top is the perfect cell's highest level, moved by r²SCAN's step from its k-point to the true top, and the gap of 1.2 eV is HSE06's by our DFT code.", "As the Fermi level rises through the gap, the defect's charge seems to go from +1 to −1. (+1/−1) isn't settled: at a charge of 0, the search for a trapped hole found only one that has at most a quarter of its orbital on any one atom, and whose depth this method can't give. Such a carrier can still be a small polaron that one atom shares with its neighbours. By r²SCAN or r²SCAN+rVV10, with the self-interaction taken out, most that we examined had over two thirds of their orbital on seven atoms. Whatever that state's energy, the charges +1 and −1 cross 0.36 eV above the valence-band top and 0.85 eV below the conduction-band bottom, so the acceptor level is at least that deep. The charge of +1 may not be stable at all, since the state at a charge of 0 may lie lower.", "Counting from the valence-band top, the study from r²SCAN's energies, in the same gap, has (+1/−1) unsettled at 0.59 eV. Not all of that study's levels are settled.", "At a charge of −1, it has 6 Ag at 2.41 to 3.23 Å and 2 K at 3.24 Å, where S had 4 Ag at 2.40 to 2.69 Å and 2 K at 3.21 Å. At a charge of +1, it has 4 Ag at 2.39 to 2.60 Å and 2 K at 3.29 Å, where S had 4 Ag at 2.40 to 2.69 Å and 2 K at 3.21 Å."], "on_the_method": {"known_error": "Only two deep acceptors' levels were checked, which were 0.06 and 0.13 eV deeper than measured."}}, "run_times": {"this_property": ["Our DFT code, r²SCAN single point (54 atoms, 12 k-points): 67 s on 4 vCPUs (Intel Xeon).", "Our DFT code, HSE06 single point, 2 runs (54 atoms, 12 k-points): 7.3 to 8.2 min each on 32 vCPUs (Intel Xeon).", "Our DFT code, r²SCAN single point with band energies (54 atoms, 36 k-points, bands at 4 k-points): 53 s on 16 vCPUs (Intel Xeon).", "Our DFT code, r²SCAN DFPT Γ-point phonons, permittivity and Born charges with their ground state (54 atoms, 36 k-points, 96-point k-mesh for the density and further k-points of its own for the field's response): 31 min on 16 vCPUs (Intel Xeon).", "pydefect, finite-size charge corrections, 18 runs: 2 to 4 s each on 4 vCPUs, summing to 49 s.", "Its runs, timed or not, include those on the perfect crystal, and the semilocal search for the defect's structures."]}}